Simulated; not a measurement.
{"formula": "TiFeRhPt", "space_group": "I-4m2", "property": "optical response and colour of a metal", "method": {"name": "r²SCAN", "program": "dft", "known_error": "In our tests on 21 metals, its reflectance near 633 nm missed the measured one by 4 percentage points in the median, but by 19 to 28 in copper, TiN and AuAl₂, and in an earlier test by 38 in VN."}, "notes": ["The spectrum is that of independent particles, without local fields or spin–orbit coupling. The free electrons' damping isn't calculated, but taken as 0.1 eV. The transitions between bands are smeared by 0.1 eV, and their lifetimes, which would smooth peaks and dips, are left out.", "A reflectance is a flat surface's at normal incidence, and the colour is that of its mirror reflection in daylight. They and ε are means over polarisations. The film is free-standing and has that mean ε, and the sunlight is AM1.5G. The sphere is far smaller than the wavelength, and a value for a range is a mean over photon energy. The dip is the lowest clear local minimum from 390 to 750 nm, and its place is only rough.", "These are the figures of the magnetic order that is given, and can change much with that order. The plasma energy and colour can be far off if the moments are false.", "The lowest plasmon is taken as the first energy at which ε₁ rises through zero with an ε₂ under 2, or under 5 if that zero is sharp. The strongest peak of energy loss can lie far higher. Over 8 eV ε₁ often grazes zero, so the plasmon can be many eV wide, and another zero could have counted. Its energy hasn't been tested against measurement.", "The remaining notes are on the crystal's structure and ground state.", "r²SCAN puts the magnetic metals Cr, Fe and Co too low in energy beside many of their compounds, so one that has been made can seem unstable, most of all where that element is among its competing phases.", "r²SCAN can give a metal moments that are too large, or that the real one lacks, and can choose the wrong order."], "values": {"unscreened_plasma_energy_of_free_electrons_eV": 4.99, "least_unscreened_plasma_energy_over_polarisations_eV": 4.6, "polarisation_of_plasmon_and_onset": "along c", "lowest_plasmon_eV": 11.55, "interband_onset_eV": null, "reflectance_percent": {"450 nm": 56, "550 nm": 62, "633 nm": 60, "650 nm": 60}, "permittivity_at_633_nm": {"ε1": 9.0, "ε2": 38}, "dip_in_reflectance": {"wavelength_nm": 460, "reflectance_percent": 56}, "interband_ε2": {"0.5 eV": 31, "0.75 eV": 17, "1 eV": 16, "1.25 eV": 30, "1.5 eV": 31, "2 eV": 38, "3 eV": 23, "5 eV": 8.2}, "colour_CIELAB": {"L*": 82, "a*": -1, "b*": 4, "C*": 4}, "sunlight_absorbed_by_an_opaque_piece_percent": 41, "daylight_through_a_10_nm_film_percent": 12, "width_of_hyperbolic_range_eV": 0.0, "absorption_of_a_small_sphere_in_water_um2_per_um3": {"400 to 700 nm": 9.3, "700 to 1350 nm": 3.5}, "mean_interband_ε2_from_800_to_2500_nm": 23}, "structure": {"cell": {"a": 3.944, "c": 7.293}, "sites": [["Ti", "2a", 0, 0, 0], ["Fe", "2b", 0, 0, 0.5], ["Rh", "2c", 0, 0.5, 0.25], ["Pt", "2d", 0, 0.5, 0.75]], "relaxed_in": "r²SCAN", "starting_structure": "a calculated one from the Alexandria database"}, "ground_state": {"method": "r²SCAN", "program": "dft", "energy_above_hull_meV_per_atom": 32, "magnetic_order": "ferromagnetic"}, "notes_on_the_results": {"notes": ["The free electrons' plasma energy is 4.99 eV (4.6 across c and 5.7 along c). The plasmon is given for light polarised along c, where the crystal conducts best. That polarisation's ε₁ first rises through zero at 0.95 eV, but with an ε₂ of 18 that is too damped to count as a plasmon. The lowest zero that is sharp, or has little loss, is the plasmon at 11.55 eV.", "Up to 8 eV, the mean ε₂ of the transitions between bands has a local peak of 38 at 2.0 eV. For light polarised along c, the ε₂ of the transitions between bands is already over 1 at 0.3 eV, the lowest energy that is looked at, so no onset is given. A clear window, in which it stays under 1 just above the plasmon, is looked for only where the plasmon lies under 5 eV.", "At 633 nm, depending on the polarisation, it reflects 63% across c and 56% along c, a contrast of 7 points.", "Between 0.5 and 5 eV, a small sphere of it in water absorbs with its most prominent peak at 0.91 eV, where its cross-section for each volume is 4.7 μm² per μm³ and ε is −4.6 + 18i for the polarisation that absorbs most. By 5 eV that cross-section has risen further, to 63. The sphere's plasmon needs ε₁ near −3.5 and a small ε₂.", "From 2.15 eV to 3.24 eV, ε₁ is negative for one polarisation and positive for another, and that is the widest of several such stretches. But to count as hyperbolic it has to be larger in size than ε₂ in both, and no such range is 0.05 eV wide. Within that stretch it comes nearest at 2.90 eV, where ε is −3.0 + 25i across c and 2.9 + 23i along c."]}, "run_times": {"this_property": ["r²SCAN single point with independent-particle optics (4 atoms, 3,888 k-points, 972-point k-mesh for the optics, 73 bands, k·p interpolation between the k-points, spin-polarised): 2.1 min on 4 vCPUs (AMD EPYC)."]}}